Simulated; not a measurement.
{"formula": "Cs2K2OCl2", "space_group": "I4/mmm", "property": "relaxed structure and formation energy", "method": {"name": "r²SCAN+rVV10", "program": "dft"}, "notes": ["A learned potential took the relaxation's first steps, and DFT finished it. No distortion of lower symmetry was looked for, except any that an order of spins or orbitals brings, so the crystal may be unstable against one.", "The hull is built from a list of measured and predicted phases of these elements, in the same method. Most of those were relaxed by a learned potential and then loosely by DFT, which in a few left the potential's cell as it was.", "The formation energy is relative to bcc Cs, bcc K, O₂ molecules and Cl₂ molecules.", "Our list of phases has no other structure of this formula, so none was compared.", "The gap in r²SCAN+rVV10 is typically 20 to 30% too narrow, by our tests."], "values": {"formation_energy_eV_per_atom": -1.851, "energy_above_hull_meV_per_atom": 8, "cohesive_energy_eV_per_atom": 3.12, "band_gap_eV": 1.62, "gap_is_direct": true, "least_direct_gap_eV": 1.62, "density_g_per_cm3": 3.19, "volume_Å3_per_atom": 32.04, "magnetic_order": "none", "dimensions_of_bonding": 3, "is_polar": false, "nearest_neighbours_Å": {"K–O": 2.56, "Cs–O": 2.73, "K–Cl": 3.36}, "neighbours": {"Cs": "1 O at 2.73 Å and 5 Cl (1 at 3.64 and 4 at 3.67 Å) [CsOCl₅ octahedron, uneven bonds, angles 81 to 99°]", "K": "2 O at 2.56 Å (180° apart) and 4 Cl at 3.36 Å [KO₂Cl₄ octahedron, angles 80 to 100°]", "O": "4 K at 2.56 Å and 2 Cs at 2.73 Å", "Cl": "4 K at 3.36 Å and 5 Cs (1 at 3.64 and 4 at 3.67 Å)"}, "shortest_distances_of_other_pairs_Å": {"K–K": 3.62, "Cs–K": 3.74}, "lowest_mixture_of_other_formulas": [{"formula": "CsCl", "space_group": "Pm-3m", "share_of_atoms": 0.571, "formation_energy_eV_per_atom": -2.341, "structure_is_from": "the Materials Project"}, {"formula": "K2O", "space_group": "Fm-3m", "share_of_atoms": 0.429, "formation_energy_eV_per_atom": -1.214, "structure_is_from": "the Materials Project"}], "energy_above_that_mixture_meV_per_atom": 8}, "structure": {"cell": {"a": 5.125, "c": 17.082}, "sites": [["Cs", "4e", 0, 0, 0.1597], ["K", "4c", 0, 0.5, 0], ["O", "2a", 0, 0, 0], ["Cl", "4e", 0, 0, 0.3731]], "relaxed_in": "r²SCAN+rVV10", "before_relaxation": {"source": "a calculated one, made by putting other elements into a structure from the Materials Project or the Crystallography Open Database and relaxing it with the learned potential PET-OMat", "space_group": "I4/mmm", "cell": {"a": 5.24, "c": 17.864}, "sites": [["Cs", "4e", 0, 0, 0.1563], ["K", "4c", 0, 0.5, 0], ["O", "2a", 0, 0, 0], ["Cl", "4e", 0, 0, 0.3699]]}}, "notes_on_the_results": {"notes": ["The relaxed crystal is itself among the listed phases, one built by analogy with a form of Cs₂K₂OI₂.", "No moments survive from a start with parallel spins.", "The band gap is direct, at Γ."], "on_the_method": {"known_error": "On compounds with a large volume per atom in our tests, it missed measured formation enthalpies by 0.06 eV per atom and volumes by 1.7% on average. Its competing phases and elements may have used any of our builds. Put on one zero, their energies agreed within 0.13 meV per atom in nine of ten, but about one magnetic run in fifty ended in another state."}}, "run_times": {"relaxation_and_ground_state": ["The learned potential PET-MAD, first guess at the structure, which DFT may not use (7 atoms): 10 s on 4 vCPUs (AMD EPYC).", "r²SCAN+rVV10 single point, 2 runs (7 atoms): 8 s (200 k-points) and 9 s (75 k-points, spin-polarised) on 4 vCPUs (AMD EPYC).", "r²SCAN+rVV10 relaxation (7 atoms, 75 k-points, 6 steps): 9 s on 4 vCPUs (AMD EPYC).", "r²SCAN+rVV10 single point with band energies, 2 runs (7 atoms, 75 k-points): 5 s (bands at 4 k-points) and 10 s (bands at 49 k-points) on 4 vCPUs (AMD EPYC).", "Together these used 3.4 vCPU-minutes."]}}